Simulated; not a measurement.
{"formula": "LaAlS3", "space_group": "P2_1/c", "property": "orbital make-up of the electronic states", "method": {"name": "r²SCAN, with Löwdin's projections of the states", "program": "our DFT code", "known_error": "In our tests on 61 crystals, our DFT code and VASP agreed within 0.05 eV on a centre and 1 point on a share nine times in ten, but another choice of orbitals often changes a share by 10 to 60% of itself, and typically moves a centre by 0.1 eV, or by 0.3 for an early metal's d and 0.7 for a metal's p."}, "notes": ["Our DFT code projects the states on free atoms' orbitals, made orthogonal by Löwdin's method, and our own script averages over energy, so counts and shares are approximate.", "A shell's centre is the mean energy of the middle 80% of its filled states, over all its element's atoms, and its marks are the means around their 10% and 90% points. Its count includes its share of the bonds, so a formally empty shell has one too.", "Energies are from the valence-band top, and states are counted down to −12 eV, or −17 for La 5d, Al 3p and S 3p. A shell may have gaps between its marks, so its centre is a mean and needn't be a level. Weight in a distant band can pull a mark far out, and the centre too.", "The shares of the highest filled and the lowest empty state are means over any states that are degenerate with them. Those within 0.3 eV can differ, since a flatter band nearby can outweigh that state.", "The rest of the states lies in shells that aren't named, such as most elements' outer s, or in no orbital, as between the atoms. Most metals' empty p shells aren't projected on, so their neighbours' counts and shares take in part of that weight.", "The d shell of La is wide enough to take in part of the neighbours' states, so its weight in the filled states can be too high.", "The f shell of La is empty in the free atom, so its count is mixed in from other states, and its weight in the filled states depends much on the projection.", "r²SCAN puts the empty f levels of La too low, so their share of the lowest empty states can be too high.", "The remaining notes are on the crystal's structure and ground state.", "The gap in r²SCAN is typically 20 to 30% too narrow, by our tests."], "caution": "The crystal's structure or ground state is in some doubt; see the notes after the results.", "structure": {"cell": {"a": 8.88, "b": 7.291, "c": 8.169, "beta": 116.09}, "sites": [["La", "4e", 0.1252, 0.223, 0.0587], ["Al", "4e", 0.32, 0.6277, 0.9145], ["S", "4e", 0.0242, 0.5211, 0.7867], ["S", "4e", 0.253, 0.6887, 0.6104], ["S", "4e", 0.3877, 0.1841, 0.4522]], "relaxed_in": "r²SCAN", "starting_structure": "a calculated one from the Alexandria database"}, "values": {"filled_shells": {"La 5d": {"electrons_per_atom": 1.7, "centre_eV": null, "lower_mark_eV": null, "upper_mark_eV": -0.9}, "La 4f": {"electrons_per_atom": 0.2, "centre_eV": -1.43, "lower_mark_eV": -5.1, "upper_mark_eV": -0.3}, "Al 3p": {"electrons_per_atom": 1.6, "centre_eV": null, "lower_mark_eV": null, "upper_mark_eV": -1.6}, "S 3p": {"electrons_per_atom": 4.7, "centre_eV": -1.96, "lower_mark_eV": -4.4, "upper_mark_eV": -0.4}}, "shares_within_0.3_eV_of_the_valence_band_top_percent": {"S 3p": 91, "La 5d": 3, "La 4f": 2, "Al 3p": 2, "the rest": 3}, "shares_within_0.3_eV_of_the_conduction_band_bottom_percent": {"La 5d": 67, "La 4f": 11, "S 3p": 9, "Al 3p": 3, "the rest": 10}, "shares_of_the_highest_filled_state_percent": {"S 3p": 88, "La 5d": 4, "Al 3p": 3, "La 4f": 2, "the rest": 3}, "shares_of_the_lowest_empty_state_percent": {"La 5d": 69, "S 3p": 9, "La 4f": 8, "Al 3p": 1, "the rest": 13}}, "ground_state": {"method": "r²SCAN", "program": "our DFT code", "energy_above_hull_meV_per_atom": 92, "magnetic_order": "none"}, "notes_on_the_results": {"notes": ["Part of La 5d lies far down, among the s bands, which pull its lower mark down to −11.7 eV, and can pull its centre too, which comes out at −3.32 eV, so neither is given as a value.", "Part of Al 3p lies far down, among the s bands, which pull its lower mark down to −12.5 eV, and can pull its centre too, which comes out at −6.26 eV, so neither is given as a value.", "The remaining notes are on the crystal's structure and ground state.", "Another structure of this formula, one built by analogy with a form of LaGaS₃, in space group Pna2_1, lies 91 meV per atom below the crystal."]}, "run_times": {"this_property": ["Our DFT code, r²SCAN single point with density of states (20 atoms, 4×4×4 k-mesh, 448-point k-mesh for the density of states): 53 s on 16 vCPUs (AMD EPYC)."]}}